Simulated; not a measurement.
{"formula": "Zn4MnS5", "space_group": "P3m1", "property": "Bader charges", "method": {"name": "r²SCAN, with Bader's analysis of the density", "program": "our DFT code", "known_error": "In our tests on over 100 crystals, our DFT code's and VASP's mean charges of an element differed by 0.01 e in the median, and by about 0.3 e at most, in perchlorates, where our DFT code's match a calculation with all the electrons."}, "notes": ["Sites are numbered by element in the order of the structure's list, and are given only where an element's atoms differ by 0.05 e or more.", "A Bader charge is not an oxidation state: in a salt it's usually smaller, and in an alloy it also counts how the atoms share the space.", "Our own script averages the atoms' charges, and gives any maximum of the density on a bond between two like atoms of a non-metal or metalloid to those atoms.", "The remaining notes are on the crystal's structure and ground state.", "A non-collinear magnetic order, of which none was calculated, may be lower.", "r²SCAN can choose the wrong magnetic order, or give one to a crystal that really has none."], "caution": "The crystal's structure or ground state is in some doubt; see the notes after the results.", "structure": {"cell": {"a": 3.822, "c": 31.553}, "sites": [["Zn", "1a", 0, 0, 0], ["Zn", "1a", 0, 0, 0.1974], ["Zn", "1a", 0, 0, 0.3948], ["Zn", "1a", 0, 0, 0.5922], ["Zn", "1a", 0, 0, 0.7961], ["Zn", "1b", "1/3", "2/3", 0.0987], ["Zn", "1b", "1/3", "2/3", 0.2961], ["Zn", "1b", "1/3", "2/3", 0.4936], ["Mn", "1b", "1/3", "2/3", 0.6946], ["Mn", "1b", "1/3", "2/3", 0.8984], ["S", "1a", 0, 0, 0.0741], ["S", "1a", 0, 0, 0.2715], ["S", "1a", 0, 0, 0.469], ["S", "1a", 0, 0, 0.6663], ["S", "1a", 0, 0, 0.8702], ["S", "1b", "1/3", "2/3", 0.1728], ["S", "1b", "1/3", "2/3", 0.3702], ["S", "1b", "1/3", "2/3", 0.5677], ["S", "1b", "1/3", "2/3", 0.7711], ["S", "1b", "1/3", "2/3", 0.975]], "relaxed_in": "r²SCAN", "starting_structure": "a calculated one from the Materials Project"}, "values": {"mean_charges_e": {"Zn": 0.97, "Mn": 1.22, "S": -1.02}, "charges_of_unlike_sites_e": {"S1": -0.97, "S2": -0.97, "S3": -0.97, "S4": -1.15, "S5": -1.15, "S6": -0.97, "S7": -0.97, "S8": -0.97, "S9": -1.04, "S10": -1.04}, "mean_basin_volumes_Å3": {"Zn": 13.2, "Mn": 13.7, "S": 26.6}}, "ground_state": {"method": "r²SCAN", "program": "our DFT code", "energy_above_hull_meV_per_atom": 9, "magnetic_order": "antiferromagnetic"}, "notes_on_the_results": {"notes": ["The remaining notes are on the crystal's structure and ground state.", "In its magnetic order, a distortion strains the crystal by up to 0.2% and shifts atoms by up to 0.02 Å, which is averaged out in the structure that is given.", "Without a U, the gap in r²SCAN of a compound with moments on an open d shell can be several times too narrow."]}, "run_times": {"this_property": ["Our DFT code, r²SCAN single point with Bader charges (40 atoms, 48 k-points, spin-polarised): 83 s on 16 vCPUs (AMD EPYC)."]}}